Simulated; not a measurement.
{"formula": "BP", "space_group": "F-43m", "property": "sound speeds, the Debye temperature, and rough estimates of the thermal conductivity", "method": {"name": "Christoffel's equation for sound, starting from the crystal as relaxed in revPBE", "program": "dft", "run_in": "revPBE", "by_quantity": ["Debye temperature, longitudinal speed of sound, transverse speed of sound: revPBE, from the elastic constants"], "in_general": "The elastic constants, from strained cells in the ground state's own method, give the speeds and the Debye temperature. Cahill's model gives the conductivity of a glass, and Slack's formula a rough one for the crystal, with no scattering calculated and the anharmonicity guessed from Poisson's ratio. In our test on 51 measured crystals, with r²SCAN's elastic constants, Slack's was typically off by a factor of 2.6, either way. The ground state's own program gives the stresses. Our own scripts fit the elastic constants to them, and apply the published formulas."}, "values": {"longitudinal_sound_speed_of_a_polycrystal_in_km/s": 11.26, "shear_sound_speed_of_a_polycrystal_in_km/s": 7.39, "Debye_mean_of_the_sound_speeds_in_km/s": 8.08, "highest_sound_speed_in_any_direction_in_km/s": 11.7, "lowest_sound_speed_in_any_direction_in_km/s": 6.72, "acoustic_impedance_of_a_polycrystal_in_MRayl": 32.8, "Debye_temperature_from_the_elastic_constants_in_K": 1053, "least_lattice_thermal_conductivity_at_300_K_by_Cahill's_model_in_W/(m_K)": 1.63, "lattice_thermal_conductivity_at_300_K_by_Slack's_formula_in_W/(m_K)": 376.3}, "structure": {"cell": {"a": 4.569}, "sites": [["B", "4a", 0, 0, 0], ["P", "4c", 0.25, 0.25, 0.25]], "relaxed_in": "revPBE", "starting_structure": "a measured one from the Crystallography Open Database"}, "notes_on_the_results": {"notes": ["Sound, from the elastic constants by the DFT code's revPBE: in a polycrystal 11.26 km/s lengthwise and 7.39 in shear, from a bulk modulus of 157 GPa, a shear modulus of 159 GPa and a density of 2.91 g/cm³. Its acoustic impedance is 32.8 MRayl.", "The three waves' speeds in km/s are 10.68, 7.88 and 7.88 along a. Over all directions they range from 6.72 to 11.70.", "Debye temperature: 1053 K, from a mean speed of 8.08 km/s, which is over the single crystal's directions and weights the slowest waves most.", "Cahill's model gives 1.63 W/(m K) at 300 K for the conductivity that its lattice would have as a glass, which is roughly the least that it could have.", "Slack's formula gives 380 W/(m K) at 300 K, for 2 atoms in the primitive cell and a Grüneisen parameter of 1.03, which is only guessed from Poisson's ratio, 0.12. No scattering of phonons was calculated."]}, "run_times": {"this_calculation": ["revPBE relaxation in a fixed cell for the elastic constants, 2 runs (2 atoms, 9×9×9 k-mesh, 3 steps): 3 s each on 4 vCPUs (Intel Xeon)."]}}